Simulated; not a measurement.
{"formula": "Co2MnSi", "space_group": "Fm-3m", "property": "relaxed structure and ground state", "method": {"name": "LDA", "program": "dft", "in_general": "The crystal is relaxed with density functional theory in a plane-wave PAW code, using LDA, the local density approximation, with spin. DFT starts from a learned potential's guess (PET-MAD or PET-OMat) where that lies near the starting structure, and from the starting structure too where the guess goes far. A few collinear magnetic orders are tried wherever a moment survives, and the relaxation keeps the starting symmetry unless such an order lowers it. All this is at 0 K, for perfectly ordered crystals, without zero-point energy, spin–orbit coupling, a Hubbard U or long-range dispersion forces.", "caveats": ["Its PAW files were made for PBE, and in tests two programs' LDA formation energies typically differed by 0.01 eV per atom, and by 0.02 in oxides."]}, "values": {"volume_Å3_per_atom": 10.44, "density_g_per_cm3": 7.99, "formation_energy_eV_per_atom": -0.411, "band_gap_eV": 0.0, "magnetic_order": "ferromagnetic", "net_spin_moment_μB_per_formula_unit": 5.0, "largest_atomic_spin_moment_μB": 2.77}, "structure": {"cell": {"a": 5.507}, "sites": [["Co", "8c", 0.25, 0.25, 0.25], ["Mn", "4a", 0, 0, 0], ["Si", "4b", 0.5, 0.5, 0.5]], "relaxed_in": "LDA", "starting_structure": "a calculated one from the Materials Project", "before_relaxation": {"space_group": "Fm-3m", "cell": {"a": 5.585}, "sites": [["Co", "8c", 0.25, 0.25, 0.25], ["Mn", "4a", 0, 0, 0], ["Si", "4b", 0.5, 0.5, 0.5]]}}, "notes_on_the_results": {"notes": ["Relaxed Co₂MnSi: space group Fm-3m, 4 atoms in the primitive cell, 10.44 Å³ per atom, 7.99 g/cm³", "Neighbours: Co has 4 Si at 2.38 Å, 4 Mn at 2.38 Å and 6 Co at 2.75 Å. Mn has 8 Co at 2.38 Å and 6 Si at 2.75 Å. Si has 8 Co at 2.38 Å and 6 Mn at 2.75 Å. The shortest Mn–Mn distance is 3.89 Å and Si–Si 3.89 Å.", "Formation energy: −0.411 eV per atom, from ferromagnetic hcp Co (space group P6_3/mmc), α-Mn (space group I-43m) and Si (space group Fd-3m).", "Magnetism: ferromagnetic, with a net moment of 5.00 μB per formula unit (μ₀M = 1.395 T). The moments within atomic spheres, whose radii are about 0.4 of each atom's shortest bond and so grow with it, are Co 1.07, Mn 2.77 μB.", "This is the lowest state found from nine collinear starts. On the structure relaxed from parallel spins, rougher runs with fewer k-points give the states these energies in meV per Co or Mn atom, by the share of pairs that are opposed: parallel, 0; 1/4 of Co–Mn at 2.38 Å, 1/3 of Co–Co at 2.75 Å and half of Mn–Mn at 3.89 Å (0.7 μB on Co), +91; 1/4 of Co–Mn at 2.38 Å, half of Co–Co at 2.75 Å and half of Mn–Mn at 3.89 Å (0.5 μB on Co), +106. With each relaxed and with the full k-points, the best other state of this shape lies 103 meV per Co or Mn atom higher. One opposed order ends in a cell of another shape, which differs from this one by a strain of up to 16%, and lies 30 meV per Co or Mn atom above this state. That isn't a coupling of the spins, and isn't counted as one. An order that turns over less often, as with two layers up and two down, or unevenly, as with one spin in four, lies closer to parallel spins, at +91 meV per Co or Mn atom in the rougher runs, but isn't counted as the best other state. The list leaves out further states, from +113 up.", "Band gap (LDA): none, so it is a metal. Its electrons could fill whole bands, but these overlap the next by at least 1.40 eV. The density of states at the Fermi level, averaged over about 0.1 eV, is 0.30 per eV per atom. Its spin polarisation is 92%, in favour of the majority spin. It is a half-metal: the minority spin has a gap of 0.62 eV, with the Fermi level 0.51 eV above the gap's lower edge. But the average reaches an edge of that gap, so the polarisation isn't a half-metal's 100% in the other spin, and the crystal may only be near one."]}, "run_times": {"this_calculation": ["LDA single point, 9 runs: from 3 s (4 atoms, 9×9×9 k-mesh, light settings) to 15 s (8 atoms, 1,000 k-points, spin-polarised) on 4 vCPUs, summing to 80 s.", "LDA relaxation, 4 runs (spin-polarised): from 12 s (4 atoms, 17×17×17 k-mesh, 4 steps) to 19 s (8 atoms, 490 k-points, 9 steps) on 4 vCPUs, summing to 56 s.", "LDA relaxation (8 atoms, 500 k-points, spin-polarised, 5 steps): 6 s on 16 vCPUs (Intel Xeon).", "LDA single point, 3 runs (spin-polarised, light settings): from 4 s (4 atoms, 9×9×9 k-mesh) to 52 s (8 atoms, 512 k-points) on 4 vCPUs, summing to 60 s.", "LDA single point (16 atoms, 256 k-points, spin-polarised, light settings): 17 s on 16 vCPUs (Intel Xeon).", "LDA single point with band energies, 2 runs (4 atoms, 17×17×17 k-mesh, spin-polarised): 11 s (bands at 177 k-points) and 24 s (bands at 11 k-points) on 4 vCPUs.", "Together these used 22 vCPU-minutes."]}}